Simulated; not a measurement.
{"formula": "Sr2Y4Cu2Fe2O13", "space_group": "C2/c", "property": "effective masses", "method": {"name": "r²SCAN+U without spin–orbit coupling or phonons, as the bare bands' conductivity masses, averaged over each edge's carriers at 300 K", "program": "The DFT code and BoltzTraP2 26.3.1", "known_error": "We have no test on magnets, whose masses depend strongly on the functional and the U."}, "notes": ["A carrier's mass is the harmonic mean over directions.", "The distance to the next band is the least at one k-point, among the states within 0.1 eV of the edge.", "The moments are held in their order, which a real crystal may have lost at 300 K. Another order, even of nearly the same energy, can halve or double a heavy mass.", "Values are capped at 50 mₑ. A heavier mass is only rough, and the interpolation's noise can make it far too light.", "These masses can depend strongly on the U, and with the same U two codes differed by a quarter in one of our tests. Real carriers in such a crystal may hop as small polarons, which are left out.", "Coordinates of k are in the reciprocal axes of the conventional cell.", "The remaining notes are on the crystal's structure and ground state.", "r²SCAN binds monovalent Cu in oxides too weakly against divalent Cu and the metal, by about 0.1 eV for each Cu atom in our test against measurement. So it makes Cu₂O unstable against CuO and Cu, though the real one is stable.", "r²SCAN+U can choose the wrong magnetic order, or give one to a crystal that really has none."], "caution": "Some of these results are doubtful; see the notes after them.", "values": {"electron_mass_mₑ": 2.2, "electron_masses_by_direction_mₑ": {"along c": 1.2, "along b": 1.9, "normal to the bc plane": "over 50"}, "electron_density_of_states_mass_mₑ": 4.1, "effective_density_of_conduction_states_at_300_K_per_cm3": 2.1e+20, "conduction_bottom_at": "zone-boundary point k = (0.5, 0.5, 0)", "distance_to_the_next_conduction_band_of_its_spin_eV": 0.29, "hole_mass_mₑ": 1.4, "hole_masses_by_direction_mₑ": {"along c": 0.87, "along b": 1.0, "normal to the bc plane": "over 50"}, "hole_density_of_states_mass_mₑ": 2.3, "effective_density_of_valence_states_at_300_K_per_cm3": 8.5e+19, "valence_top_at": "Γ", "distance_to_the_next_valence_band_of_its_spin_eV": 0.26}, "structure": {"cell": {"a": 22.835, "b": 5.41, "c": 10.708, "beta": 117.42}, "sites": [["Sr", "8f", 0.2497, 0.0427, 0.3659], ["Y", "8f", 0.0658, 0.0388, 0.1765], ["Y", "8f", 0.066, 0.455, 0.4538], ["Cu", "8f", 0.1462, 0.0337, 0.0129], ["Fe", "8f", 0.1558, 0.4675, 0.7891], ["O", "4e", 0, 0.2479, 0.25], ["O", "8f", 0.0002, 0.2506, 0.5278], ["O", "8f", 0.1049, 0.2587, 0.8512], ["O", "8f", 0.1406, 0.2953, 0.1382], ["O", "8f", 0.1435, 0.2087, 0.6464], ["O", "8f", 0.1443, 0.2468, 0.393], ["O", "8f", 0.2466, 0.4456, 0.8877]], "relaxed_in": "r²SCAN+U (U = 2.5 eV on Fe)", "starting_structure": "a calculated one from the Materials Project"}, "ground_state": {"method": "r²SCAN+U", "program": "dft", "energy_above_hull_meV_per_atom": 6, "magnetic_order": "antiferromagnetic"}, "notes_on_the_results": {"notes": ["Electrons, whose edge lies at the zone-boundary point k = (0.5, 0.5, 0): 1.23 mₑ along c, 1.89 along b and 3700 normal to the bc plane, with a harmonic mean of 2.24. Their density-of-states mass, with all bands and valleys, is 4.12 mₑ. At the edge's own wavevector, the next band of its spin lies 0.53 eV higher. Among the states within 0.1 eV of the edge, that vertical distance falls to about 0.29 eV.", "Holes, whose edge lies at Γ: 0.87 mₑ along c, 1.03 along b and 310 normal to the bc plane, with a harmonic mean of 1.41. Their density-of-states mass, with all bands and valleys, is 2.25 mₑ. At the edge's own wavevector, the next band of its spin lies 0.39 eV lower. Among the states within 0.1 eV of the edge, that vertical distance falls to about 0.26 eV.", "The gap of these bands, 1.06 eV, is well under HSE06's, 2.93, but HSE06 can overstate the gaps of such compounds, so either may be the nearer.", "The remaining notes are on the crystal's structure and ground state.", "The crystal has moments on Cu, which has no U, and in our tests on such compounds the gap in r²SCAN+U was typically a third of HSE06's."]}, "run_times": {"this_property": ["r²SCAN+U single point with band energies, 10 runs (46 atoms, 64 k-points, spin-polarised): from 1.7 min (bands at 1 k-point) to 9.0 min (bands at 160 k-points) on 16 vCPUs, summing to 55 min.", "BoltzTraP2, band interpolation and Boltzmann transport (46 atoms, 12 bands, 682 irreducible k-points): 18 s on 4 vCPUs (AMD EPYC).", "Together these used 15 vCPU-hours."]}}